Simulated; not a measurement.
{"material": "amorphous Al₂Ti₂O₇ on 4H-SiC", "family": "amorphous insulators on GaN and silicon carbide", "design": {"channel": "4H-SiC", "host": "Ti", "guest": "Al", "share": 0.5, "nitrogen": 0}, "what": "one periodic stack of amorphous Al₂Ti₂O₇ and 4H-SiC(0001), with two interfaces", "formula": "Al20Ti20C120H24O82Si120", "method": "Quenched from the melt with the learned potential PET-MAD, and partly relaxed in r²SCAN with the channel's inner planes held. The barriers use this stack's line-up, HSE06 edges for the channel, and dielectric-dependent PBE0 edges for the vibrating glass. The channel is two mirrored halves, whose backs are capped with hydrogen and face each other across a gap.", "check_against_measurements": {"summary": "Barriers for holes were compared with 18 photoemission values from three groups, mostly of simple oxides on GaN. A change of insulator within one group's values was 0.63 eV off, against 1.03 eV for predicting no change, but among the metal oxides alone it was hardly better than predicting no change. Barriers for electrons failed the same check (1.6 eV off, no better than no change), and oxynitrides, the interface's own dipole and the other properties are unchecked.", "properties": {"barrier for holes": {"bar": "missed, with an error in a change of 0.63 eV, where 0.5 was allowed and predicting no change gives 1.03", "least_change_taken_as_resolved": "0.65 eV"}}, "failed": {"barrier for electrons": "an error in a change of 1.63 eV, against a bar of 0.50 and 1.60 for predicting no change"}}, "known_limit": "Against 12 measured cases on GaN and SiC, ten of this method's conduction edges were within about 0.8 eV, as often high as low. MgO's was about 3 eV too low, and that of an oxide of Al and Ti 1.5 eV too high. So a change in the barrier for electrons between insulators was no better than predicting none.", "caveats": ["By our own rule, a cell is partly crystallised if its cations' strongest Bragg peak is over half a perfect crystal's. Glassy ones have 0.15 to 0.4 of it, and some lie between.", "The hybrid's gaps of these glasses can miss those of real films by about 2 eV either way. Silica's is 9.9 eV against a measured 8.9 (Afanas'ev and Stesmans, 2000), and MgO's barriers on GaN are 2.3 eV for holes and 0.1 for electrons, against a measured 1.2 and 2.8 (Supardan and colleagues, 2019)."], "why_null": "On GaN, this method put the conduction edge about 3 eV too low for MgO, and 1.5 eV too high for an oxide of Al and Ti, so it gives no barrier for electrons for insulators like those.", "against_photoemission": "This very pair wasn't compared. In the check's Al₂O₃ on 4H-SiC, the insulator's conduction edge over the channel's valence edge is 0.82 eV below one group's measured value, and the barrier for holes is 0.71 eV above one group's measured value. In the check's Al₂Hf₂O₇ on 4H-SiC, the insulator's conduction edge over the channel's valence edge is 0.24 eV below one group's measured value, and the barrier for holes is 1.01 eV above one group's measured value. This design may miss by another amount.", "quench_ps": 14.1, "partly_crystallised": false, "strongest_bragg_peak_of_the_cations": 0.328, "barriers_ev": {"electrons": null, "holes": 2.517}, "r2scan_gap_at_one_k_point_ev": 1.335, "largest_force_left_ev_angstrom": 0.104, "structure_from_learned_potential": {"lattice_angstrom": [[9.228, 5.328, 0.0], [-9.228, 5.328, 0.0], [0.0, 0.0, 44.975]], "sites_fractional": [["Si", 0.0027, 0.5027, 0.6108], ["Si", 0.17, 0.8352, 0.6092], ["Si", 0.9961, 0.9982, 0.6083], ["Si", 0.1664, 0.3328, 0.6089], ["Si", 0.3334, 0.6682, 0.6084], ["Si", 0.3279, 0.1644, 0.6102], ["Si", 0.4951, 0.4992, 0.6088], ["Si", 0.6638, 0.8288, 0.6105], ["Si", 0.5065, 0.0019, 0.61], ["Si", 0.6642, 0.3305, 0.61], ["Si", 0.8257, 0.6601, 0.6104], ["Si", 0.8335, 0.1689, 0.6102], ["C", 0.1673, 0.6683, 0.5952], ["C", 0.3373, 0.0024, 0.5961], ["C", 0.1639, 0.1656, 0.5947], ["C", 0.3304, 0.4999, 0.5947], ["C", 0.5005, 0.8337, 0.5955], ["C", 0.4967, 0.3322, 0.5963], ["C", 0.6636, 0.6649, 0.595], ["C", 0.829, 0.9981, 0.596], ["C", 0.6674, 0.1669, 0.5947], ["C", 0.833, 0.4984, 0.5963], ["C", 0.9976, 0.8298, 0.5967], ["C", 0.0008, 0.3345, 0.596], ["Si", 0.1666, 0.6668, 0.5534], ["Si", 0.3346, 0.0008, 0.5538], ["Si", 0.1663, 0.1667, 0.5532], ["Si", 0.3327, 0.4999, 0.5531], ["Si", 0.5004, 0.8337, 0.5535], ["Si", 0.4993, 0.3329, 0.5539], ["Si", 0.6662, 0.6665, 0.5534], ["Si", 0.832, 0.9996, 0.5538], ["Si", 0.6667, 0.1666, 0.5534], ["Si", 0.8333, 0.4996, 0.554], ["Si", 0.9993, 0.8322, 0.5539], ["Si", 0.9999, 0.3336, 0.5538], ["C", 0.1667, 0.5, 0.5395], ["C", 0.3333, 0.8333, 0.5395], ["C", 0.1667, 1.0, 0.5395], ["C", 0.3333, 0.3333, 0.5395], ["C", 0.5, 0.6667, 0.5395], ["C", 0.5, 0.1667, 0.5395], ["C", 0.6667, 0.5, 0.5395], ["C", 0.8333, 0.8333, 0.5395], ["C", 0.6667, 1.0, 0.5395], ["C", 0.8333, 0.3333, 0.5395], ["C", 0.0, 0.6667, 0.5395], ["C", 0.0, 0.1667, 0.5395], ["Si", 0.1667, 0.5, 0.4974], ["Si", 0.3333, 0.8333, 0.4974], ["Si", 0.1667, 1.0, 0.4974], ["Si", 0.3333, 0.3333, 0.4974], ["Si", 0.5, 0.6667, 0.4974], ["Si", 0.5, 0.1667, 0.4974], ["Si", 0.6667, 0.5, 0.4974], ["Si", 0.8333, 0.8333, 0.4974], ["Si", 0.6667, 1.0, 0.4974], ["Si", 0.8333, 0.3333, 0.4974], ["Si", 0.0, 0.6667, 0.4974], ["Si", 0.0, 0.1667, 0.4974], ["C", 0.1667, 0.6667, 0.4833], ["C", 0.3333, 0.0, 0.4833], ["C", 0.1667, 0.1667, 0.4833], ["C", 0.3333, 0.5, 0.4833], ["C", 0.5, 0.8333, 0.4833], ["C", 0.5, 0.3333, 0.4833], ["C", 0.6667, 0.6667, 0.4833], ["C", 0.8333, 0.0, 0.4833], ["C", 0.6667, 0.1667, 0.4833], ["C", 0.8333, 0.5, 0.4833], ["C", 0.0, 0.8333, 0.4833], ["C", 0.0, 0.3333, 0.4833], ["Si", 0.1667, 0.6667, 0.4414], ["Si", 0.3333, 0.0, 0.4414], ["Si", 0.1667, 0.1667, 0.4414], ["Si", 0.3333, 0.5, 0.4414], ["Si", 0.5, 0.8333, 0.4414], ["Si", 0.5, 0.3333, 0.4414], ["Si", 0.6667, 0.6667, 0.4414], ["Si", 0.8333, 0.0, 0.4414], ["Si", 0.6667, 0.1667, 0.4414], ["Si", 0.8333, 0.5, 0.4414], ["Si", 0.0, 0.8333, 0.4414], ["Si", 0.0, 0.3333, 0.4414], ["C", 1.0, 0.5, 0.4275], ["C", 0.1667, 0.8333, 0.4275], ["C", 0.0, 0.0, 0.4275], ["C", 0.1667, 0.3333, 0.4275], ["C", 0.3333, 0.6667, 0.4275], ["C", 0.3333, 0.1667, 0.4275], ["C", 0.5, 0.5, 0.4275], ["C", 0.6667, 0.8333, 0.4275], ["C", 0.5, 1.0, 0.4275], ["C", 0.6667, 0.3333, 0.4275], ["C", 0.8333, 0.6667, 0.4275], ["C", 0.8333, 0.1667, 0.4275], ["Si", 1.0, 0.5, 0.3854], ["Si", 0.1667, 0.8333, 0.3854], ["Si", 0.0, 0.0, 0.3854], ["Si", 0.1667, 0.3333, 0.3854], ["Si", 0.3333, 0.6667, 0.3854], ["Si", 0.3333, 0.1667, 0.3854], ["Si", 0.5, 0.5, 0.3854], ["Si", 0.6667, 0.8333, 0.3854], ["Si", 0.5, 1.0, 0.3854], ["Si", 0.6667, 0.3333, 0.3854], ["Si", 0.8333, 0.6667, 0.3854], ["Si", 0.8333, 0.1667, 0.3854], ["C", 0.1667, 0.6667, 0.3714], ["C", 0.3333, 0.0, 0.3714], ["C", 0.1667, 0.1667, 0.3714], ["C", 0.3333, 0.5, 0.3714], ["C", 0.5, 0.8333, 0.3714], ["C", 0.5, 0.3333, 0.3714], ["C", 0.6667, 0.6667, 0.3714], ["C", 0.8333, 0.0, 0.3714], ["C", 0.6667, 0.1667, 0.3714], ["C", 0.8333, 0.5, 0.3714], ["C", 0.0, 0.8333, 0.3714], ["C", 0.0, 0.3333, 0.3714], ["H", 0.1667, 0.6667, 0.3476], ["H", 0.3333, 0.0, 0.3476], ["H", 0.1667, 0.1667, 0.3476], ["H", 0.3333, 0.5, 0.3476], ["H", 0.5, 0.8333, 0.3476], ["H", 0.5, 0.3333, 0.3476], ["H", 0.6667, 0.6667, 0.3476], ["H", 0.8333, 0.0, 0.3476], ["H", 0.6667, 0.1667, 0.3476], ["H", 0.8333, 0.5, 0.3476], ["H", 0.0, 0.8333, 0.3476], ["H", 0.0, 0.3333, 0.3476], ["Si", 0.0003, 0.5026, 1.0], ["Si", 0.1712, 0.8373, 0.9994], ["Si", 0.0031, 0.0026, 0.9977], ["Si", 0.1734, 0.3437, 0.9987], ["Si", 0.3379, 0.673, 0.0023], ["Si", 0.3439, 0.1744, 0.9979], ["Si", 0.5001, 0.5069, 0.0013], ["Si", 0.6696, 0.8426, 0.9992], ["Si", 0.5058, 0.0078, 0.0002], ["Si", 0.6714, 0.3383, 0.0011], ["Si", 0.8291, 0.6667, 0.9992], ["Si", 0.8375, 0.1719, 0.0008], ["C", 0.1678, 0.6699, 0.0138], ["C", 0.3369, 0.0046, 0.0134], ["C", 0.1717, 0.1718, 0.0109], ["C", 0.3351, 0.5045, 0.0154], ["C", 0.5039, 0.8409, 0.0144], ["C", 0.5048, 0.3408, 0.014], ["C", 0.6675, 0.6737, 0.0138], ["C", 0.8389, 0.0052, 0.0135], ["C", 0.6708, 0.1714, 0.0152], ["C", 0.8353, 0.505, 0.0144], ["C", 0.0009, 0.8348, 0.0122], ["C", 0.0045, 0.3373, 0.0138], ["Si", 0.1665, 0.6672, 0.0559], ["Si", 0.3339, 0.0009, 0.0555], ["Si", 0.1674, 0.1675, 0.0546], ["Si", 0.3333, 0.5002, 0.0566], ["Si", 0.5011, 0.835, 0.0561], ["Si", 0.5006, 0.3344, 0.0559], ["Si", 0.6669, 0.6681, 0.0558], ["Si", 0.8346, 0.0008, 0.0556], ["Si", 0.6672, 0.1672, 0.0564], ["Si", 0.8335, 0.501, 0.056], ["Si", 0.9999, 0.8335, 0.0552], ["Si", 0.0009, 0.3338, 0.0558], ["C", 0.1667, 0.5, 0.0699], ["C", 0.3333, 0.8333, 0.0699], ["C", 0.1667, 1.0, 0.0699], ["C", 0.3333, 0.3333, 0.0699], ["C", 0.5, 0.6667, 0.0699], ["C", 0.5, 0.1667, 0.0699], ["C", 0.6667, 0.5, 0.0699], ["C", 0.8333, 0.8333, 0.0699], ["C", 0.6667, 1.0, 0.0699], ["C", 0.8333, 0.3333, 0.0699], ["C", 0.0, 0.6667, 0.0699], ["C", 0.0, 0.1667, 0.0699], ["Si", 0.1667, 0.5, 0.112], ["Si", 0.3333, 0.8333, 0.112], ["Si", 0.1667, 1.0, 0.112], ["Si", 0.3333, 0.3333, 0.112], ["Si", 0.5, 0.6667, 0.112], ["Si", 0.5, 0.1667, 0.112], ["Si", 0.6667, 0.5, 0.112], ["Si", 0.8333, 0.8333, 0.112], ["Si", 0.6667, 1.0, 0.112], ["Si", 0.8333, 0.3333, 0.112], ["Si", 0.0, 0.6667, 0.112], ["Si", 0.0, 0.1667, 0.112], ["C", 0.1667, 0.6667, 0.126], ["C", 0.3333, 0.0, 0.126], ["C", 0.1667, 0.1667, 0.126], ["C", 0.3333, 0.5, 0.126], ["C", 0.5, 0.8333, 0.126], ["C", 0.5, 0.3333, 0.126], ["C", 0.6667, 0.6667, 0.126], ["C", 0.8333, 0.0, 0.126], ["C", 0.6667, 0.1667, 0.126], ["C", 0.8333, 0.5, 0.126], ["C", 0.0, 0.8333, 0.126], ["C", 0.0, 0.3333, 0.126], ["Si", 0.1667, 0.6667, 0.168], ["Si", 0.3333, 0.0, 0.168], ["Si", 0.1667, 0.1667, 0.168], ["Si", 0.3333, 0.5, 0.168], ["Si", 0.5, 0.8333, 0.168], ["Si", 0.5, 0.3333, 0.168], ["Si", 0.6667, 0.6667, 0.168], ["Si", 0.8333, 0.0, 0.168], ["Si", 0.6667, 0.1667, 0.168], ["Si", 0.8333, 0.5, 0.168], ["Si", 0.0, 0.8333, 0.168], ["Si", 0.0, 0.3333, 0.168], ["C", 1.0, 0.5, 0.1818], ["C", 0.1667, 0.8333, 0.1818], ["C", 0.0, 0.0, 0.1818], ["C", 0.1667, 0.3333, 0.1818], ["C", 0.3333, 0.6667, 0.1818], ["C", 0.3333, 0.1667, 0.1818], ["C", 0.5, 0.5, 0.1818], ["C", 0.6667, 0.8333, 0.1818], ["C", 0.5, 1.0, 0.1818], ["C", 0.6667, 0.3333, 0.1818], ["C", 0.8333, 0.6667, 0.1818], ["C", 0.8333, 0.1667, 0.1818], ["Si", 1.0, 0.5, 0.2239], ["Si", 0.1667, 0.8333, 0.2239], ["Si", 0.0, 0.0, 0.2239], ["Si", 0.1667, 0.3333, 0.2239], ["Si", 0.3333, 0.6667, 0.2239], ["Si", 0.3333, 0.1667, 0.2239], ["Si", 0.5, 0.5, 0.2239], ["Si", 0.6667, 0.8333, 0.2239], ["Si", 0.5, 1.0, 0.2239], ["Si", 0.6667, 0.3333, 0.2239], ["Si", 0.8333, 0.6667, 0.2239], ["Si", 0.8333, 0.1667, 0.2239], ["C", 0.1667, 0.6667, 0.238], ["C", 0.3333, 0.0, 0.238], ["C", 0.1667, 0.1667, 0.238], ["C", 0.3333, 0.5, 0.238], ["C", 0.5, 0.8333, 0.238], ["C", 0.5, 0.3333, 0.238], ["C", 0.6667, 0.6667, 0.238], ["C", 0.8333, 0.0, 0.238], ["C", 0.6667, 0.1667, 0.238], ["C", 0.8333, 0.5, 0.238], ["C", 0.0, 0.8333, 0.238], ["C", 0.0, 0.3333, 0.238], ["H", 0.1667, 0.6667, 0.2617], ["H", 0.3333, 0.0, 0.2617], ["H", 0.1667, 0.1667, 0.2617], ["H", 0.3333, 0.5, 0.2617], ["H", 0.5, 0.8333, 0.2617], ["H", 0.5, 0.3333, 0.2617], ["H", 0.6667, 0.6667, 0.2617], ["H", 0.8333, 0.0, 0.2617], ["H", 0.6667, 0.1667, 0.2617], ["H", 0.8333, 0.5, 0.2617], ["H", 0.0, 0.8333, 0.2617], ["H", 0.0, 0.3333, 0.2617], ["O", 0.7624, 0.7457, 0.9099], ["O", 0.981, 0.9532, 0.8035], ["O", 0.772, 0.6716, 0.7866], ["Ti", 0.63, 0.8237, 0.8961], ["Al", 0.9609, 0.6631, 0.8738], ["Ti", 0.2185, 0.8346, 0.9242], ["O", 0.748, 0.4995, 0.7404], ["O", 0.5839, 0.2434, 0.8708], ["Ti", 0.2414, 0.9008, 0.6832], ["O", 0.0214, 0.5178, 0.6462], ["O", 0.766, 0.929, 0.8542], ["O", 0.5406, 0.5092, 0.8608], ["Al", 0.5701, 0.4624, 0.7352], ["Al", 0.2237, 0.7694, 0.8371], ["O", 0.8123, 0.7522, 0.7023], ["O", 0.3489, 0.6765, 0.9662], ["O", 0.0139, 0.7492, 0.7544], ["Ti", 0.3849, 0.1015, 0.8741], ["O", 0.482, 0.1642, 0.8036], ["O", 0.3803, 0.1856, 0.9629], ["O", 0.3114, 0.2144, 0.8655], ["O", 0.0341, 0.1422, 0.8462], ["O", 0.4778, 0.5046, 0.6453], ["O", 0.6738, 0.8662, 0.9634], ["Al", 0.6827, 0.1821, 0.6633], ["O", 0.4646, 0.6414, 0.6904], ["O", 0.279, 0.9271, 0.8579], ["Al", 0.8443, 0.3385, 0.9446], ["Al", 0.3209, 0.5054, 0.6656], ["Al", 0.0587, 0.1272, 0.7845], ["O", 0.6545, 0.3105, 0.6456], ["O", 0.995, 0.0073, 0.6444], ["O", 0.3903, 0.8562, 0.6934], ["Ti", 0.6408, 0.5837, 0.936], ["O", 0.1968, 0.3805, 0.9625], ["O", 0.8288, 0.1761, 0.9638], ["Al", 0.7772, 0.3072, 0.885], ["Ti", 0.1385, 0.1405, 0.668], ["Al", 0.5073, 0.8184, 0.6699], ["O", 0.8026, 0.4946, 0.8763], ["O", 0.6789, 0.3289, 0.9646], ["O", 0.9984, 0.9906, 0.961], ["Ti", 0.861, 0.1457, 0.8309], ["Ti", 0.9457, 0.9438, 0.853], ["Al", 0.6146, 0.421, 0.8782], ["O", 0.0436, 0.7643, 0.907], ["O", 0.1119, 0.1518, 0.7473], ["O", 0.3864, 0.0716, 0.7084], ["O", 0.7947, 0.6476, 0.9631], ["O", 0.9424, 0.764, 0.844], ["O", 0.5043, 0.9847, 0.754], ["O", 0.7955, 0.9083, 0.7486], ["O", 0.5372, 0.609, 0.7455], ["Ti", 0.3515, 0.6033, 0.7301], ["Ti", 0.0897, 0.2938, 0.7222], ["O", 0.3775, 0.8008, 0.8181], ["O", 0.5932, 0.765, 0.7981], ["Ti", 0.5571, 0.8464, 0.8267], ["O", 0.646, 0.8079, 0.6471], ["O", 0.0201, 0.9777, 0.8897], ["O", 0.5469, 0.9054, 0.9133], ["O", 0.1872, 0.4976, 0.6949], ["Ti", 0.9498, 0.7712, 0.7974], ["Ti", 0.321, 0.54, 0.9398], ["O", 0.6717, 0.1926, 0.7027], ["Al", 0.3607, 0.1843, 0.7824], ["Ti", 0.5991, 0.1152, 0.7834], ["Ti", 0.8186, 0.9362, 0.7095], ["Al", 0.1133, 0.5243, 0.895], ["O", 0.2474, 0.4395, 0.7467], ["O", 0.6888, 0.2034, 0.9202], ["O", 0.2547, 0.0147, 0.7625], ["O", 0.2701, 0.4444, 0.8423], ["O", 0.3443, 0.6686, 0.6452], ["O", 0.5278, 0.0289, 0.9634], ["Ti", 0.9161, 0.9229, 0.9243], ["Ti", 0.2071, 0.8177, 0.7647], ["O", 0.8078, 0.0042, 0.9156], ["O", 0.5878, 0.4158, 0.9174], ["O", 0.9464, 0.3129, 0.7325], ["O", 0.2955, 0.1501, 0.6462], ["O", 0.43, 0.2936, 0.7498], ["O", 0.4917, 0.7399, 0.864], ["Al", 0.519, 0.1785, 0.9419], ["O", 0.2323, 0.6726, 0.9184], ["O", 0.2357, 0.2136, 0.8025], ["O", 0.1038, 0.6251, 0.8626], ["O", 0.3717, 0.0453, 0.914], ["O", 0.6486, 0.9322, 0.6995], ["O", 0.1837, 0.3377, 0.646], ["O", 0.1383, 0.0014, 0.6955], ["O", 0.489, 0.5192, 0.9644], ["Al", 0.9014, 0.6489, 0.72], ["O", 0.7885, 0.6386, 0.646], ["O", 0.1899, 0.8454, 0.6453], ["O", 0.2765, 0.7087, 0.7486], ["O", 0.6668, 0.0451, 0.8158], ["O", 0.828, 0.1785, 0.6461], ["Al", 0.6775, 0.0195, 0.942], ["O", 0.9815, 0.4858, 0.9645], ["Ti", 0.6478, 0.6202, 0.6731], ["Al", 0.5265, 0.0153, 0.7153], ["Al", 0.2215, 0.2633, 0.8393], ["O", 0.9556, 0.2036, 0.7965], ["O", 0.5839, 0.4704, 0.6959], ["Al", 0.0592, 0.5561, 0.6834], ["O", 0.1823, 0.8405, 0.9629], ["O", 0.129, 0.7605, 0.8035], ["O", 0.8975, 0.4898, 0.7027], ["O", 0.9399, 0.4008, 0.9088], ["O", 0.533, 0.0024, 0.6471], ["O", 0.9726, 0.1182, 0.6969], ["O", 0.0969, 0.7321, 0.6993], ["Al", 0.7917, 0.3451, 0.7285], ["Al", 0.6768, 0.7447, 0.7674], ["O", 0.856, 0.2729, 0.8543], ["Ti", 0.2726, 0.1429, 0.7238], ["Ti", 0.3969, 0.5391, 0.8709], ["O", 0.2356, 0.4578, 0.8998], ["O", 0.4988, 0.6263, 0.9142], ["O", 0.2621, 0.2796, 0.6991], ["O", 0.7235, 0.2642, 0.764]]}, "structure_after_r2scan": {"lattice_angstrom": [[9.228, 5.328, 0.0], [-9.228, 5.328, 0.0], [0.0, 0.0, 44.975]], "sites_fractional": [["Si", 0.0009, 0.4997, 0.6105], ["Si", 0.1682, 0.8322, 0.6091], ["Si", 0.9945, 0.9959, 0.6081], ["Si", 0.1646, 0.3298, 0.6086], ["Si", 0.3317, 0.6654, 0.608], ["Si", 0.3275, 0.1621, 0.6094], ["Si", 0.494, 0.4966, 0.6082], ["Si", 0.6625, 0.8259, 0.6102], ["Si", 0.5044, 0.9985, 0.6098], ["Si", 0.663, 0.3275, 0.61], ["Si", 0.8236, 0.6569, 0.6103], ["Si", 0.8318, 0.1661, 0.6102], ["C", 0.1657, 0.6658, 0.5952], ["C", 0.3356, 0.9994, 0.5961], ["C", 0.1629, 0.1631, 0.5946], ["C", 0.329, 0.4974, 0.5946], ["C", 0.4991, 0.831, 0.5955], ["C", 0.4962, 0.3301, 0.5962], ["C", 0.6626, 0.6625, 0.5949], ["C", 0.8279, 0.996, 0.5961], ["C", 0.6657, 0.1641, 0.5948], ["C", 0.8315, 0.4957, 0.5964], ["C", 0.9961, 0.8275, 0.5969], ["C", 0.9992, 0.3319, 0.5961], ["Si", 0.1663, 0.6664, 0.5534], ["Si", 0.3345, 0.0003, 0.5537], ["Si", 0.166, 0.1663, 0.5531], ["Si", 0.3323, 0.4994, 0.553], ["Si", 0.5002, 0.8334, 0.5534], ["Si", 0.4993, 0.3325, 0.5537], ["Si", 0.666, 0.6661, 0.5533], ["Si", 0.8317, 0.9992, 0.5538], ["Si", 0.6665, 0.1661, 0.5534], ["Si", 0.833, 0.499, 0.554], ["Si", 0.9989, 0.8316, 0.5539], ["Si", 0.9996, 0.333, 0.5538], ["C", 0.1667, 0.5, 0.5395], ["C", 0.3333, 0.8333, 0.5395], ["C", 0.1667, 1.0, 0.5395], ["C", 0.3333, 0.3333, 0.5395], ["C", 0.5, 0.6667, 0.5395], ["C", 0.5, 0.1667, 0.5395], ["C", 0.6667, 0.5, 0.5395], ["C", 0.8333, 0.8333, 0.5395], ["C", 0.6667, 1.0, 0.5395], ["C", 0.8333, 0.3333, 0.5395], ["C", 0.0, 0.6667, 0.5395], ["C", 0.0, 0.1667, 0.5395], ["Si", 0.1667, 0.5, 0.4974], ["Si", 0.3333, 0.8333, 0.4974], ["Si", 0.1667, 1.0, 0.4974], ["Si", 0.3333, 0.3333, 0.4974], ["Si", 0.5, 0.6667, 0.4974], ["Si", 0.5, 0.1667, 0.4974], ["Si", 0.6667, 0.5, 0.4974], ["Si", 0.8333, 0.8333, 0.4974], ["Si", 0.6667, 1.0, 0.4974], ["Si", 0.8333, 0.3333, 0.4974], ["Si", 0.0, 0.6667, 0.4974], ["Si", 0.0, 0.1667, 0.4974], ["C", 0.1667, 0.6667, 0.4833], ["C", 0.3333, 0.0, 0.4833], ["C", 0.1667, 0.1667, 0.4833], ["C", 0.3333, 0.5, 0.4833], ["C", 0.5, 0.8333, 0.4833], ["C", 0.5, 0.3333, 0.4833], ["C", 0.6667, 0.6667, 0.4833], ["C", 0.8333, 0.0, 0.4833], ["C", 0.6667, 0.1667, 0.4833], ["C", 0.8333, 0.5, 0.4833], ["C", 0.0, 0.8333, 0.4833], ["C", 0.0, 0.3333, 0.4833], ["Si", 0.1667, 0.6667, 0.4414], ["Si", 0.3333, 0.0, 0.4414], ["Si", 0.1667, 0.1667, 0.4414], ["Si", 0.3333, 0.5, 0.4414], ["Si", 0.5, 0.8333, 0.4414], ["Si", 0.5, 0.3333, 0.4414], ["Si", 0.6667, 0.6667, 0.4414], ["Si", 0.8333, 0.0, 0.4414], ["Si", 0.6667, 0.1667, 0.4414], ["Si", 0.8333, 0.5, 0.4414], ["Si", 0.0, 0.8333, 0.4414], ["Si", 0.0, 0.3333, 0.4414], ["C", 1.0, 0.5, 0.4275], ["C", 0.1667, 0.8333, 0.4275], ["C", 0.0, 0.0, 0.4275], ["C", 0.1667, 0.3333, 0.4275], ["C", 0.3333, 0.6667, 0.4275], ["C", 0.3333, 0.1667, 0.4275], ["C", 0.5, 0.5, 0.4275], ["C", 0.6667, 0.8333, 0.4275], ["C", 0.5, 1.0, 0.4275], ["C", 0.6667, 0.3333, 0.4275], ["C", 0.8333, 0.6667, 0.4275], ["C", 0.8333, 0.1667, 0.4275], ["Si", 1.0, 0.5, 0.3854], ["Si", 0.1667, 0.8333, 0.3854], ["Si", 0.0, 0.0, 0.3854], ["Si", 0.1667, 0.3333, 0.3854], ["Si", 0.3333, 0.6667, 0.3854], ["Si", 0.3333, 0.1667, 0.3854], ["Si", 0.5, 0.5, 0.3854], ["Si", 0.6667, 0.8333, 0.3854], ["Si", 0.5, 1.0, 0.3854], ["Si", 0.6667, 0.3333, 0.3854], ["Si", 0.8333, 0.6667, 0.3854], ["Si", 0.8333, 0.1667, 0.3854], ["C", 0.1667, 0.6667, 0.3714], ["C", 0.3333, 0.0, 0.3714], ["C", 0.1667, 0.1667, 0.3714], ["C", 0.3333, 0.5, 0.3714], ["C", 0.5, 0.8333, 0.3714], ["C", 0.5, 0.3333, 0.3714], ["C", 0.6667, 0.6667, 0.3714], ["C", 0.8333, 0.0, 0.3714], ["C", 0.6667, 0.1667, 0.3714], ["C", 0.8333, 0.5, 0.3714], ["C", 0.0, 0.8333, 0.3714], ["C", 0.0, 0.3333, 0.3714], ["H", 0.1667, 0.6667, 0.3476], ["H", 0.3333, 0.0, 0.3476], ["H", 0.1667, 0.1667, 0.3476], ["H", 0.3333, 0.5, 0.3476], ["H", 0.5, 0.8333, 0.3476], ["H", 0.5, 0.3333, 0.3476], ["H", 0.6667, 0.6667, 0.3476], ["H", 0.8333, 0.0, 0.3476], ["H", 0.6667, 0.1667, 0.3476], ["H", 0.8333, 0.5, 0.3476], ["H", 0.0, 0.8333, 0.3476], ["H", 0.0, 0.3333, 0.3476], ["Si", 0.998, 0.4992, 0.9994], ["Si", 0.1691, 0.8336, 0.9991], ["Si", 0.0031, 0.0032, 1.0], ["Si", 0.1717, 0.3407, 0.9993], ["Si", 0.3375, 0.6701, 0.0019], ["Si", 0.3417, 0.1706, 0.9981], ["Si", 0.4994, 0.503, 0.0014], ["Si", 0.6701, 0.8395, 0.9995], ["Si", 0.504, 0.004, 0.0008], ["Si", 0.6695, 0.3354, 0.0009], ["Si", 0.8291, 0.6682, 0.9984], ["Si", 0.8353, 0.1683, 0.001], ["C", 0.1668, 0.6668, 0.0132], ["C", 0.3347, 0.0009, 0.0133], ["C", 0.1722, 0.1711, 0.0118], ["C", 0.3349, 0.5026, 0.0153], ["C", 0.5038, 0.838, 0.0142], ["C", 0.5033, 0.3373, 0.0139], ["C", 0.6669, 0.6709, 0.0136], ["C", 0.8368, 0.0029, 0.0142], ["C", 0.6692, 0.1692, 0.0151], ["C", 0.834, 0.5046, 0.0135], ["C", 0.0006, 0.8334, 0.0123], ["C", 0.0025, 0.3347, 0.0138], ["Si", 0.1662, 0.6664, 0.0557], ["Si", 0.3333, 1.0, 0.0556], ["Si", 0.1679, 0.1677, 0.0551], ["Si", 0.3333, 0.5, 0.0566], ["Si", 0.501, 0.8343, 0.0561], ["Si", 0.5005, 0.3338, 0.0559], ["Si", 0.6668, 0.6675, 0.0558], ["Si", 0.8338, 0.0005, 0.056], ["Si", 0.667, 0.167, 0.0564], ["Si", 0.8332, 0.5011, 0.0557], ["Si", 0.9998, 0.8326, 0.0553], ["Si", 0.0006, 0.3333, 0.0558], ["C", 0.1667, 0.5, 0.0699], ["C", 0.3333, 0.8333, 0.0699], ["C", 0.1667, 1.0, 0.0699], ["C", 0.3333, 0.3333, 0.0699], ["C", 0.5, 0.6667, 0.0699], ["C", 0.5, 0.1667, 0.0699], ["C", 0.6667, 0.5, 0.0699], ["C", 0.8333, 0.8333, 0.0699], ["C", 0.6667, 1.0, 0.0699], ["C", 0.8333, 0.3333, 0.0699], ["C", 0.0, 0.6667, 0.0699], ["C", 0.0, 0.1667, 0.0699], ["Si", 0.1667, 0.5, 0.112], ["Si", 0.3333, 0.8333, 0.112], ["Si", 0.1667, 1.0, 0.112], ["Si", 0.3333, 0.3333, 0.112], ["Si", 0.5, 0.6667, 0.112], ["Si", 0.5, 0.1667, 0.112], ["Si", 0.6667, 0.5, 0.112], ["Si", 0.8333, 0.8333, 0.112], ["Si", 0.6667, 1.0, 0.112], ["Si", 0.8333, 0.3333, 0.112], ["Si", 0.0, 0.6667, 0.112], ["Si", 0.0, 0.1667, 0.112], ["C", 0.1667, 0.6667, 0.126], ["C", 0.3333, 0.0, 0.126], ["C", 0.1667, 0.1667, 0.126], ["C", 0.3333, 0.5, 0.126], ["C", 0.5, 0.8333, 0.126], ["C", 0.5, 0.3333, 0.126], ["C", 0.6667, 0.6667, 0.126], ["C", 0.8333, 0.0, 0.126], ["C", 0.6667, 0.1667, 0.126], ["C", 0.8333, 0.5, 0.126], ["C", 0.0, 0.8333, 0.126], ["C", 0.0, 0.3333, 0.126], ["Si", 0.1667, 0.6667, 0.168], ["Si", 0.3333, 0.0, 0.168], ["Si", 0.1667, 0.1667, 0.168], ["Si", 0.3333, 0.5, 0.168], ["Si", 0.5, 0.8333, 0.168], ["Si", 0.5, 0.3333, 0.168], ["Si", 0.6667, 0.6667, 0.168], ["Si", 0.8333, 0.0, 0.168], ["Si", 0.6667, 0.1667, 0.168], ["Si", 0.8333, 0.5, 0.168], ["Si", 0.0, 0.8333, 0.168], ["Si", 0.0, 0.3333, 0.168], ["C", 1.0, 0.5, 0.1818], ["C", 0.1667, 0.8333, 0.1818], ["C", 0.0, 0.0, 0.1818], ["C", 0.1667, 0.3333, 0.1818], ["C", 0.3333, 0.6667, 0.1818], ["C", 0.3333, 0.1667, 0.1818], ["C", 0.5, 0.5, 0.1818], ["C", 0.6667, 0.8333, 0.1818], ["C", 0.5, 1.0, 0.1818], ["C", 0.6667, 0.3333, 0.1818], ["C", 0.8333, 0.6667, 0.1818], ["C", 0.8333, 0.1667, 0.1818], ["Si", 1.0, 0.5, 0.2239], ["Si", 0.1667, 0.8333, 0.2239], ["Si", 0.0, 0.0, 0.2239], ["Si", 0.1667, 0.3333, 0.2239], ["Si", 0.3333, 0.6667, 0.2239], ["Si", 0.3333, 0.1667, 0.2239], ["Si", 0.5, 0.5, 0.2239], ["Si", 0.6667, 0.8333, 0.2239], ["Si", 0.5, 1.0, 0.2239], ["Si", 0.6667, 0.3333, 0.2239], ["Si", 0.8333, 0.6667, 0.2239], ["Si", 0.8333, 0.1667, 0.2239], ["C", 0.1667, 0.6667, 0.238], ["C", 0.3333, 0.0, 0.238], ["C", 0.1667, 0.1667, 0.238], ["C", 0.3333, 0.5, 0.238], ["C", 0.5, 0.8333, 0.238], ["C", 0.5, 0.3333, 0.238], ["C", 0.6667, 0.6667, 0.238], ["C", 0.8333, 0.0, 0.238], ["C", 0.6667, 0.1667, 0.238], ["C", 0.8333, 0.5, 0.238], ["C", 0.0, 0.8333, 0.238], ["C", 0.0, 0.3333, 0.238], ["H", 0.1667, 0.6667, 0.2617], ["H", 0.3333, 0.0, 0.2617], ["H", 0.1667, 0.1667, 0.2617], ["H", 0.3333, 0.5, 0.2617], ["H", 0.5, 0.8333, 0.2617], ["H", 0.5, 0.3333, 0.2617], ["H", 0.6667, 0.6667, 0.2617], ["H", 0.8333, 0.0, 0.2617], ["H", 0.6667, 0.1667, 0.2617], ["H", 0.8333, 0.5, 0.2617], ["H", 0.0, 0.8333, 0.2617], ["H", 0.0, 0.3333, 0.2617], ["O", 0.7451, 0.7286, 0.9076], ["O", 0.9631, 0.9193, 0.7952], ["O", 0.7556, 0.6389, 0.7865], ["Ti", 0.6068, 0.7981, 0.8954], ["Al", 0.9521, 0.6309, 0.8726], ["Ti", 0.209, 0.8108, 0.924], ["O", 0.7368, 0.4777, 0.7395], ["O", 0.5763, 0.2146, 0.8711], ["Ti", 0.2359, 0.8863, 0.6836], ["O", 0.0198, 0.5126, 0.646], ["O", 0.739, 0.8948, 0.8579], ["O", 0.5207, 0.473, 0.8602], ["Al", 0.5592, 0.4427, 0.7347], ["Al", 0.2154, 0.7396, 0.8364], ["O", 0.8056, 0.7366, 0.7027], ["O", 0.3539, 0.6737, 0.9658], ["O", 0.9987, 0.7213, 0.7545], ["Ti", 0.38, 0.0678, 0.875], ["O", 0.4728, 0.1347, 0.8031], ["O", 0.3748, 0.1769, 0.963], ["O", 0.2958, 0.1694, 0.866], ["O", 0.0148, 0.0774, 0.8488], ["O", 0.4749, 0.4995, 0.6448], ["O", 0.6826, 0.8617, 0.9629], ["Al", 0.6787, 0.1757, 0.663], ["O", 0.4612, 0.6315, 0.6901], ["O", 0.2835, 0.8881, 0.8605], ["Al", 0.8375, 0.3275, 0.9451], ["Al", 0.318, 0.5009, 0.6647], ["Al", 0.0499, 0.1012, 0.7836], ["O", 0.6518, 0.3054, 0.6456], ["O", 0.9934, 0.005, 0.6444], ["O", 0.3859, 0.8427, 0.6934], ["Ti", 0.6321, 0.5674, 0.9347], ["O", 0.1928, 0.3738, 0.963], ["O", 0.8234, 0.1673, 0.964], ["Al", 0.7677, 0.279, 0.8853], ["Ti", 0.1424, 0.1353, 0.6668], ["Al", 0.5043, 0.8107, 0.6691], ["O", 0.7921, 0.4639, 0.8737], ["O", 0.6745, 0.3233, 0.9641], ["O", 0.9947, 0.9976, 0.9636], ["Ti", 0.8476, 0.1001, 0.8333], ["Ti", 0.9173, 0.9014, 0.8671], ["Al", 0.6046, 0.3926, 0.8768], ["O", 0.038, 0.725, 0.9057], ["O", 0.1074, 0.139, 0.7471], ["O", 0.3827, 0.0582, 0.7082], ["O", 0.8007, 0.6686, 0.9612], ["O", 0.9331, 0.7515, 0.8479], ["O", 0.5117, 0.9716, 0.7534], ["O", 0.7796, 0.8889, 0.7486], ["O", 0.5294, 0.5909, 0.745], ["Ti", 0.3455, 0.5907, 0.7294], ["Ti", 0.082, 0.2775, 0.7221], ["O", 0.3627, 0.7653, 0.8156], ["O", 0.5864, 0.7348, 0.7995], ["Ti", 0.5405, 0.8147, 0.8266], ["O", 0.6435, 0.8017, 0.6469], ["O", 0.0055, 0.9492, 0.9019], ["O", 0.5297, 0.8838, 0.9138], ["O", 0.1836, 0.4878, 0.6944], ["Ti", 0.9333, 0.7448, 0.7978], ["Ti", 0.3124, 0.5301, 0.9397], ["O", 0.667, 0.1806, 0.7026], ["Al", 0.3527, 0.1572, 0.782], ["Ti", 0.5993, 0.0959, 0.7834], ["Ti", 0.8106, 0.9212, 0.7096], ["Al", 0.1035, 0.5005, 0.8952], ["O", 0.2426, 0.4265, 0.7458], ["O", 0.6786, 0.1837, 0.921], ["O", 0.2465, 0.9909, 0.761], ["O", 0.2433, 0.3918, 0.8434], ["O", 0.3428, 0.6643, 0.645], ["O", 0.5232, 0.0187, 0.9639], ["Ti", 0.8758, 0.8971, 0.9335], ["Ti", 0.1892, 0.7933, 0.7646], ["O", 0.7917, 0.9888, 0.9155], ["O", 0.5855, 0.4008, 0.9162], ["O", 0.9413, 0.2991, 0.7334], ["O", 0.2968, 0.1483, 0.6457], ["O", 0.4222, 0.2741, 0.7503], ["O", 0.4643, 0.7036, 0.8637], ["Al", 0.5096, 0.1632, 0.9426], ["O", 0.2239, 0.6451, 0.9192], ["O", 0.2217, 0.1746, 0.8031], ["O", 0.0935, 0.5922, 0.8613], ["O", 0.3634, 0.0233, 0.9153], ["O", 0.6442, 0.9217, 0.6991], ["O", 0.1822, 0.3319, 0.6459], ["O", 0.1358, 0.9906, 0.6947], ["O", 0.4902, 0.5094, 0.9644], ["Al", 0.8902, 0.6294, 0.7196], ["O", 0.7846, 0.632, 0.646], ["O", 0.1883, 0.8406, 0.6454], ["O", 0.268, 0.6941, 0.7483], ["O", 0.6581, 0.0141, 0.8162], ["O", 0.8253, 0.174, 0.6461], ["Al", 0.668, 0.0107, 0.9412], ["O", 0.9758, 0.4781, 0.964], ["Ti", 0.6413, 0.6076, 0.6727], ["Al", 0.5235, 0.0021, 0.7148], ["Al", 0.1999, 0.2112, 0.8403], ["O", 0.9539, 0.1752, 0.8009], ["O", 0.5749, 0.4559, 0.6954], ["Al", 0.054, 0.544, 0.6832], ["O", 0.1738, 0.8282, 0.9623], ["O", 0.1172, 0.7429, 0.8046], ["O", 0.893, 0.4738, 0.7028], ["O", 0.929, 0.3816, 0.9089], ["O", 0.5303, 0.9965, 0.6471], ["O", 0.9655, 0.1033, 0.6978], ["O", 0.0899, 0.7185, 0.6995], ["Al", 0.7851, 0.3296, 0.7287], ["Al", 0.6694, 0.7226, 0.7674], ["O", 0.8463, 0.2269, 0.8575], ["Ti", 0.2653, 0.1263, 0.7233], ["Ti", 0.375, 0.5014, 0.87], ["O", 0.2237, 0.4326, 0.9002], ["O", 0.4859, 0.601, 0.914], ["O", 0.2565, 0.2664, 0.6994], ["O", 0.7221, 0.2504, 0.765]]}, "definitions": "The barrier for holes is the channel's valence edge less the insulator's, and that for electrons is the insulator's conduction edge less the channel's. By our own rule, the glass's valence edge passes over one filled level for every 20 anions, which in oxides usually puts it 0.2 to 0.7 eV under the highest, and with nitrogen can put it further. Its conduction edge passes over up to as many empty levels that are spread over fewer than ten atoms.", "run_times": ["r²SCAN and HSE06 on the channel's crystal (8 atoms): 8 s on 16 vCPUs (Intel Xeon).", "melt, quench and vibrations of the glass with PET-MAD, 6 runs (110 atoms): 818 to 1,363 s each on 4 vCPUs (Intel Xeon).", "r²SCAN relaxation of the glass in the DFT code, 6 runs (110 atoms): 114 to 442 s each on 16 vCPUs (AMD EPYC, Intel Xeon).", "levels of the glass in the DFT code, once with HSE06 and twice with dielectric-dependent PBE0, 6 runs (110 atoms): 258 to 387 s each on 16 vCPUs (AMD EPYC, Intel Xeon).", "melt and quench of the insulator on the channel with PET-MAD, 10 runs (290 atoms): 735 to 1,549 s each on 16 vCPUs (AMD EPYC, Intel Xeon).", "r²SCAN relaxation of the stack in the DFT code, 10 runs (386 atoms): 196 to 386 s each on 16 vCPUs (AMD EPYC)."]}